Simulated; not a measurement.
{"series": "Core levels of the products of the adsorption of BCl3 on Ru(0001)", "what_changes": "how the surface is ended", "about": "These values are gathered from the members' own records, and the series may have further members that aren't given here. A pair of members is compared in the methods that have both. The methods disagree on it if two put it in opposite orders, each by more than any stated margin, and it's otherwise too close to tell if one is within that margin. Signs are counted likewise. A percentage is null where the mean size is within the margin. Agreement between methods doesn't show that they're right.", "quantities": [{"quantity": "B 1s binding energy from the Fermi level, in eV", "methods_and_checks": ["Plane-wave PAW DFT in VASP 6.6.1, as the difference of total energies with and without a core hole, corrected on a surface for the hole's periodic images. Each functional takes the same structure, which r²SCAN+rVV10 in our DFT code relaxed, mostly from a learned potential's proposal. Each element's binding energies are tied to one measured line, so the functionals' agreement on their size shows little, and it's their changes between members that test them. The runs have a frozen core, and on our test molecules r²SCAN's 2p shifts of Al, Si, P and S were on average 6 to 7% larger than all-electron PySCF's, by up to 0.6 eV, and some metals' were off by as large a share or more. A small shift whose initial- and final-state parts nearly cancel can be off by a larger one. A member with unlike atoms of an element gives the sort that its note names. Unless the quantity names an element, that atom can be of another element from one member to the next, as the one that binds comes first. Outside metals each face has its own zero, its vacuum level, so a change of binding energy between faces includes that of their potentials, and spectra wouldn't show it as it stands. Members can differ in their site and coverage, and their own records have the known errors."], "members": [{"member": "bare Ru(0001)", "note": "1s of B in BCl2, bonded to 2 Cl, and to 3 Ru of the surface; its sort is unchecked against measurements", "r²SCAN": 190.03, "RPBE": 190.36, "PBEsol": 190.36}, {"member": "Ru(0001), with a quarter layer of O in hcp hollows (2×2)", "note": "1s of B in BCl2, bonded to 2 Cl, and to O of the surface; its sort is unchecked against measurements", "r²SCAN": 191.42, "RPBE": 191.52, "PBEsol": 191.43}], "agreement": {"margin": 0.1, "all methods": {"on_each_member's_sign": {"agree": 2, "disagree": 0}, "on_each_pair's_order": {"agree": 1, "disagree": 0}}, "RPBE against r²SCAN": {"on_each_member's_sign": {"agree": 2, "disagree": 0}, "on_each_pair's_order": {"agree": 1, "disagree": 0}, "mean_difference": 0.215, "mean_absolute_difference_as_percent_of_the_mean_size": 0.1, "mean_absolute_difference_in_changes_between_members_as_percent_of_their_mean_size": 16.5}, "PBEsol against r²SCAN": {"on_each_member's_sign": {"agree": 2, "disagree": 0}, "on_each_pair's_order": {"agree": 1, "disagree": 0}, "mean_difference": 0.17, "mean_absolute_difference_as_percent_of_the_mean_size": 0.1, "mean_absolute_difference_in_changes_between_members_as_percent_of_their_mean_size": 23.0}}}, {"quantity": "shift from free BCl3's B bonded to 3 Cl, in eV", "methods_and_checks": ["Plane-wave PAW DFT in VASP 6.6.1, as the difference of total energies with and without a core hole, corrected on a surface for the hole's periodic images. Each functional takes the same structure, which r²SCAN+rVV10 in our DFT code relaxed, mostly from a learned potential's proposal. Each element's binding energies are tied to one measured line, so the functionals' agreement on their size shows little, and it's their changes between members that test them. The runs have a frozen core, and on our test molecules r²SCAN's 2p shifts of Al, Si, P and S were on average 6 to 7% larger than all-electron PySCF's, by up to 0.6 eV, and some metals' were off by as large a share or more. A small shift whose initial- and final-state parts nearly cancel can be off by a larger one. A member with unlike atoms of an element gives the sort that its note names. Unless the quantity names an element, that atom can be of another element from one member to the next, as the one that binds comes first. Outside metals each face has its own zero, its vacuum level, so a change of binding energy between faces includes that of their potentials, and spectra wouldn't show it as it stands. Members can differ in their site and coverage, and their own records have the known errors."], "members": [{"member": "bare Ru(0001)", "note": "1s of B in BCl2, bonded to 2 Cl, and to 3 Ru of the surface; counted from free BCl3's B bonded to 3 Cl; its sort is unchecked against measurements", "r²SCAN": -4.9, "RPBE": -4.75, "PBEsol": -4.45}, {"member": "Ru(0001), with a quarter layer of O in hcp hollows (2×2)", "note": "1s of B in BCl2, bonded to 2 Cl, and to O of the surface; counted from free BCl3's B bonded to 3 Cl; its sort is unchecked against measurements", "r²SCAN": -3.35, "RPBE": -3.44, "PBEsol": -3.25}], "agreement": {"margin": 0.1, "all methods": {"on_each_member's_sign": {"agree": 2, "disagree": 0}, "on_each_pair's_order": {"agree": 1, "disagree": 0}}, "RPBE against r²SCAN": {"on_each_member's_sign": {"agree": 2, "disagree": 0}, "on_each_pair's_order": {"agree": 1, "disagree": 0}, "mean_difference": 0.03, "mean_absolute_difference_as_percent_of_the_mean_size": 2.9, "mean_absolute_difference_in_changes_between_members_as_percent_of_their_mean_size": 15.5}, "PBEsol against r²SCAN": {"on_each_member's_sign": {"agree": 2, "disagree": 0}, "on_each_pair's_order": {"agree": 1, "disagree": 0}, "mean_difference": 0.275, "mean_absolute_difference_as_percent_of_the_mean_size": 6.7, "mean_absolute_difference_in_changes_between_members_as_percent_of_their_mean_size": 22.6}}}, {"quantity": "Cl 2p3/2 binding energy from the Fermi level, in eV", "methods_and_checks": ["Plane-wave PAW DFT in VASP 6.6.1, as the difference of total energies with and without a core hole, corrected on a surface for the hole's periodic images. Each functional takes the same structure, which r²SCAN+rVV10 in our DFT code relaxed, mostly from a learned potential's proposal. Each element's binding energies are tied to one measured line, so the functionals' agreement on their size shows little, and it's their changes between members that test them. The runs have a frozen core, and on our test molecules r²SCAN's 2p shifts of Al, Si, P and S were on average 6 to 7% larger than all-electron PySCF's, by up to 0.6 eV, and some metals' were off by as large a share or more. A small shift whose initial- and final-state parts nearly cancel can be off by a larger one. A member with unlike atoms of an element gives the sort that its note names. Unless the quantity names an element, that atom can be of another element from one member to the next, as the one that binds comes first. Outside metals each face has its own zero, its vacuum level, so a change of binding energy between faces includes that of their potentials, and spectra wouldn't show it as it stands. Members can differ in their site and coverage, and their own records have the known errors."], "members": [{"member": "bare Ru(0001)", "note": "2p3/2 of Cl, bonded to 3 Ru of the surface; its sort is unchecked against measurements", "r²SCAN": 198.8, "RPBE": 198.88, "PBEsol": 198.93}, {"member": "Ru(0001), with a quarter layer of O in hcp hollows (2×2)", "note": "2p3/2 of Cl, bonded to 3 Ru of the surface; its sort is unchecked against measurements", "r²SCAN": 198.77, "RPBE": 198.84, "PBEsol": 198.9}], "agreement": {"margin": 0.1, "all methods": {"on_each_member's_sign": {"agree": 2, "disagree": 0}, "on_each_pair's_order": {"agree": 0, "disagree": 0, "too_close_to_tell": 1}}, "RPBE against r²SCAN": {"on_each_member's_sign": {"agree": 2, "disagree": 0}, "on_each_pair's_order": {"agree": 0, "disagree": 0, "too_close_to_tell": 1}, "mean_difference": 0.075, "mean_absolute_difference_as_percent_of_the_mean_size": 0.0, "mean_absolute_difference_in_changes_between_members_as_percent_of_their_mean_size": null}, "PBEsol against r²SCAN": {"on_each_member's_sign": {"agree": 2, "disagree": 0}, "on_each_pair's_order": {"agree": 0, "disagree": 0, "too_close_to_tell": 1}, "mean_difference": 0.13, "mean_absolute_difference_as_percent_of_the_mean_size": 0.1, "mean_absolute_difference_in_changes_between_members_as_percent_of_their_mean_size": null}}}, {"quantity": "shift from free BCl3's Cl bonded to B, in eV", "methods_and_checks": ["Plane-wave PAW DFT in VASP 6.6.1, as the difference of total energies with and without a core hole, corrected on a surface for the hole's periodic images. Each functional takes the same structure, which r²SCAN+rVV10 in our DFT code relaxed, mostly from a learned potential's proposal. Each element's binding energies are tied to one measured line, so the functionals' agreement on their size shows little, and it's their changes between members that test them. The runs have a frozen core, and on our test molecules r²SCAN's 2p shifts of Al, Si, P and S were on average 6 to 7% larger than all-electron PySCF's, by up to 0.6 eV, and some metals' were off by as large a share or more. A small shift whose initial- and final-state parts nearly cancel can be off by a larger one. A member with unlike atoms of an element gives the sort that its note names. Unless the quantity names an element, that atom can be of another element from one member to the next, as the one that binds comes first. Outside metals each face has its own zero, its vacuum level, so a change of binding energy between faces includes that of their potentials, and spectra wouldn't show it as it stands. Members can differ in their site and coverage, and their own records have the known errors."], "members": [{"member": "bare Ru(0001)", "note": "2p3/2 of Cl, bonded to 3 Ru of the surface; counted from free BCl3's Cl bonded to B; its sort is unchecked against measurements", "r²SCAN": -3.03, "RPBE": -3.04, "PBEsol": -2.76}, {"member": "Ru(0001), with a quarter layer of O in hcp hollows (2×2)", "note": "2p3/2 of Cl, bonded to 3 Ru of the surface; counted from free BCl3's Cl bonded to B; its sort is unchecked against measurements", "r²SCAN": -2.9, "RPBE": -2.92, "PBEsol": -2.66}], "agreement": {"margin": 0.1, "all methods": {"on_each_member's_sign": {"agree": 2, "disagree": 0}, "on_each_pair's_order": {"agree": 0, "disagree": 0, "too_close_to_tell": 1}}, "RPBE against r²SCAN": {"on_each_member's_sign": {"agree": 2, "disagree": 0}, "on_each_pair's_order": {"agree": 1, "disagree": 0}, "mean_difference": -0.015, "mean_absolute_difference_as_percent_of_the_mean_size": 0.5, "mean_absolute_difference_in_changes_between_members_as_percent_of_their_mean_size": 7.7}, "PBEsol against r²SCAN": {"on_each_member's_sign": {"agree": 2, "disagree": 0}, "on_each_pair's_order": {"agree": 0, "disagree": 0, "too_close_to_tell": 1}, "mean_difference": 0.255, "mean_absolute_difference_as_percent_of_the_mean_size": 8.6, "mean_absolute_difference_in_changes_between_members_as_percent_of_their_mean_size": 23.1}}}, {"quantity": "shift from the substrate's own line, of a surface atom that the species has changed, in eV", "methods_and_checks": ["Plane-wave PAW DFT in VASP 6.6.1, as the difference of total energies with and without a core hole, corrected on a surface for the hole's periodic images. Each functional takes the same structure, which r²SCAN+rVV10 in our DFT code relaxed, mostly from a learned potential's proposal. Each element's binding energies are tied to one measured line, so the functionals' agreement on their size shows little, and it's their changes between members that test them. The runs have a frozen core, and on our test molecules r²SCAN's 2p shifts of Al, Si, P and S were on average 6 to 7% larger than all-electron PySCF's, by up to 0.6 eV, and some metals' were off by as large a share or more. A small shift whose initial- and final-state parts nearly cancel can be off by a larger one. A member with unlike atoms of an element gives the sort that its note names. Unless the quantity names an element, that atom can be of another element from one member to the next, as the one that binds comes first. Outside metals each face has its own zero, its vacuum level, so a change of binding energy between faces includes that of their potentials, and spectra wouldn't show it as it stands. Members can differ in their site and coverage, and their own records have the known errors."], "members": [{"member": "bare Ru(0001)", "note": "3d5/2 of surface Ru bonded to 9 Ru, and to B of the species; its sort is unchecked against measurements", "r²SCAN": -0.41, "RPBE": -0.39, "PBEsol": -0.4}, {"member": "Ru(0001), with a quarter layer of O in hcp hollows (2×2)", "note": "3d5/2 of surface Ru bonded to 9 Ru, and to Cl of the species; its sort is unchecked against measurements", "r²SCAN": -0.32, "RPBE": -0.29, "PBEsol": -0.26}], "agreement": {"margin": 0.1, "all methods": {"on_each_member's_sign": {"agree": 2, "disagree": 0}, "on_each_pair's_order": {"agree": 0, "disagree": 0, "too_close_to_tell": 1}}, "RPBE against r²SCAN": {"on_each_member's_sign": {"agree": 2, "disagree": 0}, "on_each_pair's_order": {"agree": 0, "disagree": 0, "too_close_to_tell": 1}, "mean_difference": 0.025, "mean_absolute_difference_as_percent_of_the_mean_size": 6.8, "mean_absolute_difference_in_changes_between_members_as_percent_of_their_mean_size": null}, "PBEsol against r²SCAN": {"on_each_member's_sign": {"agree": 2, "disagree": 0}, "on_each_pair's_order": {"agree": 0, "disagree": 0, "too_close_to_tell": 1}, "mean_difference": 0.035, "mean_absolute_difference_as_percent_of_the_mean_size": 9.6, "mean_absolute_difference_in_changes_between_members_as_percent_of_their_mean_size": null}}}]}